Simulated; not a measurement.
{"formula": "K2ZnSn2Se6", "space_group": "P4/ncc", "property": "relaxed structure and ground state", "method": {"name": "PBEsol", "program": "VASP 6.6.1", "in_general": "The crystal is relaxed with density functional theory in VASP, a plane-wave PAW code, using PBEsol, a GGA functional, with spin. DFT starts from a learned potential's guess (PET-MAD or PET-OMat) where that lies near the starting structure, and from the starting structure too where the guess goes far. A few collinear magnetic orders are tried wherever a moment survives, and the relaxation keeps the starting symmetry unless such an order lowers it. All this is at 0 K, for perfectly ordered crystals, without zero-point energy, spin–orbit coupling, a Hubbard U or long-range dispersion forces. VASP gives the energies, forces and stresses, and our own optimiser moves the atoms and the cell, with the stress corrected for the finite cutoff."}, "structure": {"origin_choice": 2, "cell": {"a": 8.158, "c": 19.465}, "sites": [["K", "4c", 0.25, 0.25, 0.0281], ["K", "4c", 0.25, 0.25, 0.3241], ["Zn", "4b", 0.75, 0.25, 0], ["Sn", "8e", 0.75, 0.25, 0.161], ["Se", "8f", 0.0831, 0.9169, 0.25], ["Se", "16g", 0.068, 0.5933, 0.0799]], "relaxed_in": "PBEsol", "starting_structure": "a measured one from the Crystallography Open Database", "before_relaxation": {"space_group": "P4/ncc", "origin_choice": 2, "cell": {"a": 8.151, "c": 19.57}, "sites": [["K", "4c", 0.25, 0.25, 0.0252], ["K", "4c", 0.25, 0.25, 0.3234], ["Zn", "4b", 0.75, 0.25, 0], ["Sn", "8e", 0.75, 0.25, 0.1617], ["Se", "8f", 0.0853, 0.9147, 0.25], ["Se", "16g", 0.0711, 0.5924, 0.0815]]}}, "values": {"volume_Å3_per_atom": 29.44, "density_g_per_cm3": 4.38, "formation_energy_eV_per_atom": -0.694, "band_gap_eV": 1.46, "least_direct_gap_eV": 1.52, "magnetic_order": "none"}, "measured": ["Measured at an unlisted temperature: a = 8.151 Å and c = 19.570 Å (Zhou et al., Dalton Transactions, 2016; COD 7038846). The relaxed volume is 0.4% smaller. In the measured cell, the relaxed fractional coordinates put every atom within 0.06 Å of its measured place."], "notes_on_the_results": {"notes": ["Relaxed K₂ZnSn₂Se₆: space group P4/ncc, 44 atoms in the primitive cell, 29.44 Å³ per atom, 4.38 g/cm³", "Neighbours: K1 has 8 Se (4 at 3.33 and 4 at 3.57 Å). K2 has 8 Se (4 at 3.36 and 4 at 3.44 Å). Zn has 4 Se at 2.50 Å [ZnSe₄ tetrahedron, angles 103 to 113°]. Sn has 4 Se (2 at 2.52 and 2 at 2.59 Å) [SnSe₄ tetrahedron, angles 96 to 118°]. Se1 has 2 Sn at 2.59 Å (84° apart) and 2 K at 3.36 Å. Se2 has 1 Zn at 2.50 Å, 1 Sn at 2.52 Å (Zn–Se–Sn 77°) and 3 K (1 at 3.33, 1 at 3.44 and 1 at 3.57 Å). The shortest Zn–Sn distance is 3.13 Å, Sn–Sn 3.46 Å and K–K 3.97 Å.", "Formation energy: −0.694 eV per atom, from bcc K (space group Im-3m), hcp Zn (space group P6_3/mmc), white Sn (space group I4_1/amd; PBEsol puts this form 30 meV per atom lower than grey Sn) and trigonal Se (space group P3_121).", "Magnetism: no moments survive from a start with parallel spins.", "Band gap (PBEsol): 1.46 eV, indirect, from a point near k = (0.25, 0.25, 0) to Γ. At their nearest, the two edges' k-points lie 0.27 Å⁻¹ apart. The least direct gap is 1.52 eV, at Γ. Here k is in the reciprocal axes of the conventional cell."]}, "run_times": {"this_calculation": ["The learned potential PET-MAD, first guess at the structure, which DFT may not use (44 atoms): 12 s on 4 vCPUs (Intel Xeon).", "VASP, PBEsol single point, 2 runs (44 atoms): 4.3 min (9 k-points, spin-polarised, light settings) and 11 min (16 k-points) on 32 vCPUs (AMD EPYC).", "The learned potential PET-OMat, finite-difference Hessian to precondition DFT's relaxation (44 atoms): 9 s on 4 vCPUs (AMD EPYC).", "VASP, PBEsol relaxation (44 atoms, 9 k-points, 4 steps): 14 min on 32 vCPUs (AMD EPYC).", "VASP, PBEsol single point with band energies (44 atoms, 8 k-points, bands at 81 k-points): 68 min on 32 vCPUs (AMD EPYC).", "Together these used 52 vCPU-hours."]}}